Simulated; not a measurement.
{"formula": "Th2PuN5", "space_group": "C2/c", "property": "effective masses", "method": {"name": "r²SCAN without spin–orbit coupling or phonons, as the bare bands' conductivity masses, averaged over each edge's carriers at 300 K", "program": "The DFT code and BoltzTraP2 26.3.1", "known_error": "We have no test on magnets or on bands as narrow as its electrons', whose masses depend strongly on the functional, and whose real carriers often hop as small polarons."}, "notes": ["A carrier's mass is the harmonic mean over directions.", "The distance to the next band is the least at one k-point, among the states within 0.1 eV of the edge.", "The moments are held in their order, which a real crystal may have lost at 300 K. Another order, even of nearly the same energy, can halve or double a heavy mass.", "Values are capped at 50 mₑ. A heavier mass is only rough, and the interpolation's noise can make it far too light.", "In reality an actinide's 5f bands are much changed by spin–orbit coupling and by correlation, which are left out, so the figures for any edge that is made of them are only a rough guide.", "The remaining notes are on the crystal's structure and ground state.", "A partly filled 5f shell has several states in r²SCAN, and a calculation can end in one that is up to 0.1 eV per atom above the lowest, with another gap and another ranking of the magnetic orders.", "r²SCAN puts the filled 5f levels of plutonium too high and the empty ones too low, so the real gap may be much wider than r²SCAN's.", "With spin–orbit coupling a gap in r²SCAN is usually too narrow, so it needn't be nearer the real one than the gap without.", "r²SCAN can choose the wrong magnetic order, or give one to a crystal that really has none."], "caution": "Some of these results are doubtful; see the notes after them.", "values": {"electron_mass_mₑ": 3.7, "electron_masses_by_direction_mₑ": {"along c": 1.7, "along b": 5.0, "normal to the bc plane": "over 50"}, "electron_density_of_states_mass_mₑ": 4.7, "effective_density_of_conduction_states_at_300_K_per_cm3": 2.6e+20, "distance_to_the_next_conduction_band_of_its_spin_eV": 0.0, "hole_mass_mₑ": 1.5, "hole_masses_by_direction_mₑ": {"along b": 0.82, "at 3° from a": 1.6, "at 3° from the normal to the ab plane": 4.6}, "hole_density_of_states_mass_mₑ": 1.7, "effective_density_of_valence_states_at_300_K_per_cm3": 5.4e+19, "distance_to_the_next_valence_band_of_its_spin_eV": 0.1}, "structure": {"cell": {"a": 11.72, "b": 5.636, "c": 7.929, "beta": 110.56}, "sites": [["Th", "8f", 0.1682, 0.4661, 0.3291], ["Pu", "4a", 0, 0, 0], ["N", "4e", 0, 0.1663, 0.25], ["N", "8f", 0.1289, 0.2269, 0.0276], ["N", "8f", 0.1559, 0.2522, 0.6012]], "relaxed_in": "r²SCAN", "starting_structure": "a calculated one from the Alexandria database"}, "ground_state": {"method": "r²SCAN", "program": "dft", "energy_above_hull_meV_per_atom": 60, "magnetic_order": "antiferromagnetic"}, "notes_on_the_results": {"notes": ["Electrons: 1.69 mₑ along c, 5.02 along b and 61 normal to the bc plane, with a harmonic mean of 3.71. Their density-of-states mass, with all bands and valleys, is 4.70 mₑ. At the edge's own wavevector, the next band of its spin lies 0.07 eV higher. Among the states within 0.1 eV of the edge, that vertical distance falls to zero.", "HSE06 puts a band edge in another valley, so the masses may differ from these.", "The magnetic cell is twice as large as the crystal's primitive cell. That folds the bands, so the next band can be the same one, brought from another wavevector.", "The remaining notes are on the crystal's structure and ground state.", "The ground state's moments on plutonium are the spins alone, without the orbital moments that spin–orbit coupling brings. The real moments on plutonium, and their order, may be quite different, or they may vanish."]}, "run_times": {"this_property": ["r²SCAN single point with band energies, 7 runs (32 atoms, 96 k-points, spin-polarised): from 2.1 min (bands at 39 k-points) to 7.2 min (bands at 271 k-points) on 16 vCPUs, summing to 34 min.", "BoltzTraP2, band interpolation and Boltzmann transport (32 atoms, 20 bands, 530 irreducible k-points): 5 s on 4 vCPUs (AMD EPYC).", "Together these used 9.0 vCPU-hours."]}}